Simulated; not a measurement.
{"material": "amorphous SiO₂/largely crystalline HfO₂ with an oxide layer of Ac", "family": "dipole layers between amorphous silica and largely crystalline hafnia", "design": {"dopant": "Ac", "codopant": null, "share": 50}, "added_cations_1e14_per_cm2": {"Ac": 7.26}, "method": "Learned potentials made this structure. NEP89 quenched the two films, and PET-MAD relaxed them, and then, with every mass set to 25 u, melted the middle of the stack at 5000 K, held it at 3200 K for 4.5 ps, cooled it to 1400 K in 9 ps and then to 100 K, and relaxed it. r²SCAN at 500 eV (PAW, Γ point, dipole correction) then relaxed it for up to 12 steps, towards 0.12 eV/Å. Atoms tagged 0 stayed where the potentials put them, and those tagged 2 moved as one body. The undoped stacks' and crystalline oxides' values were calculated beforehand in the DFT code, with the same PAW files. A threshold shift is the vacuum step of a blank, which is the same stack with a layer of HfO₂, less this stack's.", "check_against_measurements": "This method missed its check: for six elements, differences between mean shifts were 0.32 V off, where 0.25 was allowed and predicting no change gives 0.44. That supports a large change's direction, and not its size. The other quantities are unchecked. No measured shift was compared for Ac.", "limits": "There is no silicon channel, gate metal or fixed charge, and the layer was put at the interface by hand. The potentials have no explicit long-range electrostatics. PET-MAD's energies favour large dipoles more than r²SCAN's do, so it probably exaggerates differences between layers. The slab's free faces can set its gap. The melt's height is fixed by an assumed volume for each oxide, which the added thickness mostly repeats.", "note": "This is one small glass. Its step scatters from glass to glass by 0.6 to 1.2 V, depending on the layer, so only the mean of many is a prediction. A state's shares are as the DFT code divides it among the atoms, and another division would give other shares.", "zero_of_the_shifts": "The blank only adds HfO₂ to HfO₂, which should shift nothing, yet its vacuum step lies 0.26 ± 0.05 V from that of the stack with no layer, for an unknown cause. So the zero of these shifts is unsure by about that much, and those from the blank were mostly more negative than the measured ones.", "threshold_shift_of_all_cells_V": {"mean": -0.705, "standard_error": 0.076, "cells": 128, "mean_from_the_stack_with_no_layer": -0.44}, "r2SCAN": {"vacuum_step_hafnia_less_silica_eV": -0.34, "slab_gap_eV": 3.942, "highest_filled_state_shares": {"Si": 0.0, "O": 0.93, "Hf": 0.03, "Ac": 0.03}, "lowest_empty_state_shares": {"Si": 0.05, "O": 0.63, "Hf": 0.07, "Ac": 0.25}, "threshold_shift_V": -1.681, "largest_force_left_eV_per_angstrom": 0.357, "dopants": {"Ac": {"effective_coordination_number": 5.17, "oxygen_bond_angstrom": 2.521, "share_of_its_oxygens_on_Si": 0.46, "share_of_its_oxygens_on_Hf": 0.54}}, "Si_O_Si_bridges": 42, "oxygens_on_one_Si": 12, "O_O_bonds": 0}, "structure_from_the_learned_potentials": {"cell_angstrom": [10.5, 10.5, 30.0], "elements": "Si O O Si O O Si O O O O O O O O O O O Si Si O Si O O O O Si Si O O Si O O Si Si O Si O Si Si O O O O Si Si O O O O O O O Si Si O O O Si Si Si O O Si O O O Si O O O Si O Hf Hf O Hf O O O Hf O O Hf O O O O O O Hf Hf Hf O O O O Hf O Hf Hf O O Hf Hf O O Hf O Hf Hf O Hf O Hf O Hf O O O O O Hf O O Hf O O O Hf O O O O O O O O O O O Hf O Hf O O O O Ac Ac O Ac O Ac Ac O Ac Ac Ac O O O O O", "tags": "11011001011100100110111101100100010001010000011110010010001101101000101011122212211221222112121122221112122112222112111122112212112121122122111211111111111111111111", "positions_angstrom": [[5.109, 9.357, 11.064], [3.584, 6.806, 9.749], [6.627, 9.704, 5.472], [9.638, 0.627, 10.641], [7.56, 6.202, 12.451], [6.718, 4.893, 7.666], [4.509, 2.993, 8.379], [5.868, 2.929, 9.271], [7.6, 8.615, 7.764], [6.849, 0.43, 14.654], [5.108, 5.6, 11.497], [8.333, 0.068, 9.746], [5.556, 5.339, 5.329], [1.045, 4.351, 5.99], [4.04, 9.834, 9.958], [8.348, 3.036, 8.329], [1.243, 9.675, 5.603], [7.387, 4.731, 10.285], [1.004, 6.052, 11.17], [0.204, 8.68, 6.38], [4.434, 8.089, 11.87], [9.928, 8.454, 15.289], [0.488, 7.71, 18.572], [0.928, 7.337, 10.169], [4.457, 6.346, 7.448], [9.541, 10.012, 14.875], [3.901, 6.652, 11.313], [7.862, 9.688, 6.549], [9.864, 2.401, 6.292], [0.793, 4.624, 10.453], [4.021, 10.445, 8.489], [7.293, 3.114, 5.881], [2.915, 6.08, 5.356], [1.019, 3.057, 9.962], [3.371, 5.82, 8.511], [4.822, 3.277, 6.8], [7.117, 3.914, 8.91], [0.268, 9.952, 10.392], [1.555, 5.878, 6.245], [6.631, 5.026, 11.707], [3.652, 4.265, 8.929], [3.831, 10.454, 5.368], [1.917, 5.953, 7.826], [3.85, 1.557, 8.578], [6.113, 4.17, 6.327], [5.326, 0.567, 15.243], [6.485, 8.795, 10.316], [10.317, 6.167, 12.248], [5.475, 0.05, 12.05], [1.891, 1.73, 6.221], [5.171, 9.845, 7.507], [2.285, 2.495, 10.754], [8.015, 0.734, 7.038], [0.844, 2.901, 6.726], [9.04, 6.165, 13.227], [9.223, 9.119, 5.871], [2.683, 10.059, 7.653], [0.941, 3.118, 8.339], [0.062, 8.556, 9.557], [7.789, 9.045, 9.35], [2.395, 0.167, 6.166], [2.475, 6.149, 11.944], [9.102, 7.601, 14.018], [8.362, 2.306, 6.858], [8.814, 8.206, 16.508], [4.749, 7.971, 5.45], [0.517, 7.113, 5.988], [4.431, 6.442, 5.834], [9.007, 8.092, 9.86], [0.293, 8.938, 7.987], [10.21, 2.114, 10.346], [5.069, 9.499, 5.908], [3.009, 7.05, 19.474], [9.398, 2.03, 20.328], [10.175, 8.961, 19.833], [3.689, 9.106, 22.852], [4.806, 7.358, 23.14], [6.172, 0.355, 24.613], [5.468, 2.685, 18.711], [3.688, 5.611, 22.852], [4.804, 0.356, 23.138], [9.006, 2.382, 18.377], [4.771, 2.078, 14.841], [7.47, 9.1, 24.241], [3.689, 2.108, 22.85], [0.897, 2.142, 19.647], [8.94, 5.604, 22.852], [6.216, 2.1, 22.654], [8.614, 0.35, 24.663], [0.95, 8.043, 15.393], [7.356, 7.227, 17.539], [2.221, 9.105, 24.245], [3.48, 8.862, 20.022], [3.365, 3.858, 24.664], [9.995, 5.146, 18.776], [1.985, 2.709, 13.759], [8.614, 3.849, 24.662], [4.804, 3.859, 23.138], [8.619, 7.352, 24.669], [7.466, 2.1, 24.239], [6.279, 2.488, 20.524], [5.195, 10.243, 20.185], [1.669, 9.633, 20.162], [2.219, 2.107, 24.24], [1.434, 6.007, 18.683], [0.923, 3.857, 24.614], [8.941, 9.1, 22.852], [1.664, 0.565, 18.664], [10.023, 3.831, 21.094], [10.058, 7.352, 23.144], [10.054, 3.852, 23.139], [0.97, 9.095, 22.661], [7.469, 5.601, 24.241], [9.956, 0.261, 21.034], [6.609, 8.759, 20.292], [3.37, 7.359, 24.671], [2.363, 2.871, 20.856], [7.345, 6.55, 19.676], [2.425, 5.788, 17.039], [3.334, 9.698, 18.211], [6.217, 9.098, 22.657], [6.177, 7.352, 24.614], [8.911, 5.508, 20.466], [2.423, 4.47, 19.725], [6.173, 3.855, 24.612], [2.218, 5.607, 24.244], [2.929, 1.621, 17.425], [0.966, 2.1, 22.656], [7.569, 1.072, 20.221], [4.568, 0.926, 18.377], [6.217, 5.602, 22.656], [4.168, 5.265, 14.865], [0.967, 5.601, 22.658], [7.513, 3.936, 20.466], [8.35, 2.69, 15.772], [3.365, 0.358, 24.663], [8.938, 2.099, 22.848], [4.976, 7.592, 21.028], [0.927, 7.351, 24.619], [0.923, 0.357, 24.614], [8.22, 9.021, 19.12], [9.257, 3.885, 17.162], [4.541, 3.633, 21.097], [10.055, 0.351, 23.139], [7.743, 5.254, 17.125], [8.993, 4.849, 14.123], [9.773, 7.28, 20.991], [6.38, 3.774, 12.678], [2.777, 3.56, 15.911], [6.405, 4.56, 15.084], [5.764, 0.508, 16.856], [8.314, 0.398, 16.984], [0.38, 3.578, 16.071], [10.082, 2.623, 13.928], [3.528, 7.584, 15.722], [5.752, 8.148, 18.579], [7.707, 9.601, 13.084], [4.912, 5.561, 19.712], [3.918, 2.301, 12.418], [4.354, 9.839, 14.912], [6.024, 7.006, 16.111], [3.27, 1.356, 20.052], [9.179, 0.716, 12.194], [10.407, 10.389, 18.181]]}, "structure_after_r2SCAN": {"cell_angstrom": [10.5, 10.5, 30.0], "elements": "Si O O Si O O Si O O O O O O O O O O O Si Si O Si O O O O Si Si O O Si O O Si Si O Si O Si Si O O O O Si Si O O O O O O O Si Si O O O Si Si Si O O Si O O O Si O O O Si O Hf Hf O Hf O O O Hf O O Hf O O O O O O Hf Hf Hf O O O O Hf O Hf Hf O O Hf Hf O O Hf O Hf Hf O Hf O Hf O Hf O O O O O Hf O O Hf O O O Hf O O O O O O O O O O O Hf O Hf O O O O Ac Ac O Ac O Ac Ac O Ac Ac Ac O O O O O", "tags": "11011001011100100110111101100100010001010000011110010010001101101000101011122212211221222112121122221112122112222112111122112212112121122122111211111111111111111111", "positions_angstrom": [[5.128, 9.298, 11.063], [3.568, 6.797, 9.746], [6.627, 9.704, 5.472], [9.663, 0.526, 10.647], [7.528, 6.013, 12.499], [6.718, 4.893, 7.666], [4.509, 2.993, 8.379], [5.88, 2.909, 9.233], [7.6, 8.615, 7.764], [6.747, -0.371, 14.704], [5.085, 5.552, 11.474], [8.368, 0.01, 9.721], [5.556, 5.339, 5.329], [1.045, 4.351, 5.99], [4.079, 9.806, 9.94], [8.348, 3.036, 8.329], [1.243, 9.675, 5.603], [7.37, 4.696, 10.294], [0.972, 5.992, 11.166], [0.204, 8.68, 6.38], [4.434, 8.033, 11.842], [9.784, 7.914, 15.484], [0.458, 7.044, 18.626], [0.919, 7.254, 10.126], [4.457, 6.346, 7.448], [9.486, 9.473, 14.996], [3.88, 6.608, 11.31], [7.862, 9.688, 6.549], [9.864, 2.401, 6.292], [0.763, 4.555, 10.473], [4.021, 10.445, 8.489], [7.293, 3.114, 5.881], [2.915, 6.08, 5.356], [1.024, 2.993, 9.978], [3.371, 5.82, 8.511], [4.822, 3.277, 6.8], [7.117, 3.914, 8.91], [0.314, 9.877, 10.381], [1.555, 5.878, 6.245], [6.568, 4.901, 11.713], [3.652, 4.265, 8.929], [3.831, 10.454, 5.368], [1.917, 5.953, 7.826], [3.85, 1.557, 8.578], [6.113, 4.17, 6.327], [5.197, -0.181, 15.212], [6.502, 8.715, 10.303], [10.26, 6.183, 12.211], [5.535, -0.057, 12.067], [1.891, 1.73, 6.221], [5.171, 9.845, 7.507], [2.313, 2.441, 10.717], [8.015, 0.734, 7.038], [0.844, 2.901, 6.726], [9.04, 5.826, 13.204], [9.223, 9.119, 5.871], [2.683, 10.059, 7.653], [0.941, 3.118, 8.339], [0.074, 8.497, 9.55], [7.8, 9.002, 9.356], [2.395, 0.167, 6.166], [2.446, 6.112, 11.93], [8.98, 7.096, 14.209], [8.362, 2.306, 6.858], [8.629, 7.723, 16.678], [4.749, 7.971, 5.45], [0.517, 7.113, 5.988], [4.431, 6.442, 5.834], [9.016, 8.036, 9.844], [0.293, 8.938, 7.987], [10.22, 2.02, 10.355], [5.069, 9.499, 5.908], [2.871, 6.376, 19.783], [9.248, 1.202, 20.311], [10.16, 8.119, 20.058], [3.692, 8.246, 22.938], [4.81, 6.497, 23.226], [6.174, -0.506, 24.699], [5.415, 1.903, 18.796], [3.691, 4.751, 22.938], [4.807, -0.504, 23.224], [8.835, 1.704, 18.406], [4.641, 1.308, 14.784], [7.473, 8.24, 24.327], [3.692, 1.248, 22.936], [0.703, 1.34, 19.625], [8.942, 4.743, 22.938], [6.219, 1.24, 22.74], [8.617, -0.51, 24.749], [0.793, 7.456, 15.622], [7.35, 6.58, 17.853], [2.224, 8.244, 24.331], [3.51, 8.159, 20.269], [3.368, 2.998, 24.75], [9.998, 4.361, 18.921], [1.961, 2.31, 13.815], [8.617, 2.989, 24.748], [4.807, 2.999, 23.224], [8.622, 6.492, 24.755], [7.47, 1.24, 24.325], [6.111, 1.515, 20.618], [4.969, 9.805, 20.872], [1.643, 8.92, 20.293], [2.222, 1.246, 24.326], [1.384, 5.341, 18.869], [0.926, 2.997, 24.7], [8.944, 8.24, 22.937], [1.519, -0.279, 18.732], [10.141, 2.94, 21.169], [10.061, 6.492, 23.23], [10.057, 2.992, 23.225], [0.973, 8.235, 22.747], [7.472, 4.741, 24.327], [9.824, -0.539, 21.147], [6.618, 8.458, 20.558], [3.374, 6.499, 24.757], [2.039, 2.121, 20.881], [7.292, 5.306, 19.526], [2.47, 5.075, 17.293], [3.337, 8.96, 18.423], [6.22, 8.238, 22.743], [6.18, 6.492, 24.7], [8.864, 4.572, 20.561], [2.321, 3.755, 19.893], [6.176, 2.995, 24.698], [2.222, 4.747, 24.33], [2.731, 0.791, 17.367], [0.969, 1.24, 22.742], [7.382, -0.021, 20.134], [4.344, 0.262, 18.337], [6.22, 4.742, 22.742], [4.18, 4.558, 14.861], [0.97, 4.74, 22.744], [7.673, 2.711, 20.675], [8.235, 2.241, 15.781], [3.368, -0.502, 24.749], [8.941, 1.239, 22.934], [5.022, 6.878, 21.135], [0.93, 6.491, 24.705], [0.926, -0.504, 24.7], [8.228, 7.91, 19.499], [9.248, 3.265, 17.232], [4.619, 2.83, 21.192], [10.058, -0.509, 23.225], [8.11, 4.899, 16.908], [9.071, 4.375, 13.823], [9.833, 6.306, 21.081], [6.284, 3.612, 12.605], [2.78, 2.904, 15.993], [6.507, 4.154, 15.14], [5.576, -0.112, 16.843], [8.109, -0.18, 16.981], [0.364, 2.969, 16.192], [10.095, 2.163, 13.963], [3.386, 6.919, 15.874], [5.761, 7.878, 18.919], [7.826, 9.172, 13.011], [4.771, 4.807, 19.842], [3.965, 2.141, 12.506], [4.286, 9.023, 14.974], [5.752, 6.158, 16.749], [3.06, 0.75, 19.974], [9.21, 0.484, 12.191], [10.166, 9.67, 18.448]]}, "run_times": ["melt and quench of 2 cells with the learned potential PET-MAD, 64 runs (164 atoms): 2,915 to 5,634 s each on 4 vCPUs (AMD EPYC, Intel Xeon).", "r²SCAN relaxation, 128 runs (164 atoms): 361 to 2,056 s each on 16 vCPUs (AMD EPYC, Intel Xeon).", "HSE06 single point, 4 runs (164 atoms): 862 to 1,192 s each on 16 vCPUs (AMD EPYC)."]}